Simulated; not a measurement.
{"formula": "Pd2PtAl", "space_group": "I4/mcm", "property": "optical response and colour of a metal", "method": {"name": "r²SCAN", "program": "dft", "known_error": "In our tests on 21 metals, its reflectance near 633 nm missed the measured one by 4 percentage points in the median, but by 19 to 28 in copper, TiN and AuAl₂, and in an earlier test by 38 in VN."}, "notes": ["The spectrum is that of independent particles, without local fields or spin–orbit coupling. The free electrons' damping isn't calculated, but taken as 0.1 eV. The transitions between bands are smeared by 0.1 eV, and their lifetimes, which would smooth peaks and dips, are left out.", "A reflectance is a flat surface's at normal incidence, and the colour is that of its mirror reflection in daylight. They and ε are means over polarisations. The film is free-standing and has that mean ε, and the sunlight is AM1.5G. The sphere is far smaller than the wavelength, and a value for a range is a mean over photon energy.", "The lowest plasmon is taken as the first energy at which ε₁ rises through zero with an ε₂ under 2, or under 5 if that zero is sharp. The strongest peak of energy loss can lie far higher. Over 8 eV ε₁ often grazes zero, so the plasmon can be many eV wide, and another zero could have counted. Its energy hasn't been tested against measurement."], "structure": {"cell": {"a": 5.389, "c": 8.025}, "sites": [["Pd", "8h", 0.2005, 0.7005, 0], ["Pt", "4a", 0, 0, 0.25], ["Al", "4b", 0, 0.5, 0.25]], "relaxed_in": "r²SCAN", "starting_structure": "a calculated one, made by putting other elements into a structure from the Materials Project or the Crystallography Open Database and relaxing it with the learned potential PET-OMat"}, "values": {"unscreened_plasma_energy_of_free_electrons_eV": 4.92, "polarisation_of_plasmon_and_onset": "none, as they are those of the mean ε", "lowest_plasmon_eV": 17.56, "interband_onset_eV": null, "reflectance_percent": {"450 nm": 58, "550 nm": 63, "633 nm": 61, "650 nm": 62}, "permittivity_at_633_nm": {"ε1": -3.7, "ε2": 28}, "interband_ε2": {"0.5 eV": 67, "0.75 eV": 40, "1 eV": 26, "1.25 eV": 24, "1.5 eV": 27, "2 eV": 27, "3 eV": 13, "5 eV": 5.8}, "plasmonic_quality_−ε1/ε2_at_633_nm": 0.14, "colour_CIELAB": {"L*": 83, "a*": -3, "b*": 4, "C*": 5}, "sunlight_absorbed_by_an_opaque_piece_percent": 37, "daylight_through_a_10_nm_film_percent": 17, "width_of_hyperbolic_range_eV": 0.0, "absorption_of_a_small_sphere_in_water_um2_per_um3": {"400 to 700 nm": 14, "700 to 1350 nm": 4.9}, "mean_interband_ε2_from_800_to_2500_nm": 33}, "ground_state": {"method": "r²SCAN", "program": "dft", "energy_above_hull_meV_per_atom": 10, "magnetic_order": "none"}, "notes_on_the_results": {"notes": ["The mean ε₁ first rises through zero at 1.29 eV, but with an ε₂ of 25 that is too damped to count as a plasmon. The lowest zero that is sharp, or has little loss, is the plasmon at 17.56 eV.", "Up to 8 eV, the mean ε₂ of the transitions between bands has a local peak of 31 at 1.7 eV. It is already over 1 at 0.3 eV, the lowest energy that is looked at, so no onset is given. A clear window, in which it stays under 1 just above the plasmon, is looked for only where the plasmon lies under 5 eV.", "The absorption of a small sphere of it in water has no strong, clear peak between 0.5 and 5 eV, but rises to 71 μm² per μm³ by 5 eV. The sphere's plasmon needs ε₁ near −3.5 and a small ε₂.", "From 5.10 eV to 6.15 eV, ε₁ is negative for one polarisation and positive for another, and that is the widest of several such stretches. But to count as hyperbolic it has to be larger in size than ε₂ in both, and no such range is 0.05 eV wide. Within that stretch it comes nearest at 5.60 eV, where ε is 0.60 + 5.7i across c and −1.4 + 5.9i along c."]}, "run_times": {"this_property": ["r²SCAN single point with independent-particle optics (8 atoms, 8×8×8 k-mesh, 67 empty bands): 17 min on 4 vCPUs (AMD EPYC)."]}}